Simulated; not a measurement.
{"formula": "KInSi2O6", "space_group": "C2/c", "property": "spin–orbit splittings at the band edges", "method": {"name": "r²SCAN with spin–orbit coupling", "program": "dft", "known_error": "In our tests on 11 semiconductors with no atom heavier than tellurium, r²SCAN's split-off energies were typically 5% under the measured ones (in Carrier and Wei, arXiv:cond-mat/0403409), while its gaps are usually too narrow, and its spin splittings have had only one test against measurement (Sakano et al., arXiv:1205.3005)."}, "notes": ["The bands, and so the gap, were made self-consistent with spin–orbit coupling, with no atom moved.", "The crystal has an inversion, which with time reversal keeps every level twofold, so no band's spins are split.", "Coordinates of k are in the reciprocal axes of the conventional cell.", "The remaining notes are on the crystal's structure and ground state.", "The gap in r²SCAN is typically 20 to 30% too narrow, by our tests."], "structure": {"cell": {"a": 9.99, "b": 9.439, "c": 5.391, "beta": 103.97}, "sites": [["K", "4e", 0, 0.1871, 0.25], ["In", "4e", 0, 0.6081, 0.25], ["Si", "8f", 0.2152, 0.0848, 0.7877], ["O", "8f", 0.1167, 0.4286, 0.1378], ["O", "8f", 0.1511, 0.2391, 0.7244], ["O", "8f", 0.1605, 0.0123, 0.0249]], "relaxed_in": "r²SCAN", "starting_structure": "a calculated one from the Open Quantum Materials Database"}, "values": {"r²SCAN_gap_without_the_coupling_eV": 4.37, "r²SCAN_gap_with_the_coupling_eV": 4.37, "valence_top_at": "near k = (0.58, 0, −0.03)", "conduction_bottom_at": "Γ", "valence_spin_splitting_meV": 0, "valence_spin_splitting_coefficient_α_eV_Å": 0, "conduction_spin_splitting_meV": 0, "conduction_spin_splitting_coefficient_α_eV_Å": 0}, "ground_state": {"method": "r²SCAN", "program": "dft", "energy_above_hull_meV_per_atom": 6, "magnetic_order": "none"}, "notes_on_the_results": {"notes": ["Without the coupling, neither edge is a threefold level that lies clear of the other bands, so no split-off energy is given."]}, "run_times": {"this_property": ["r²SCAN+SOC single point with band energies (20 atoms, 40 k-points, with a search for the band edges over many further k-points): 47 s on 16 vCPUs (Intel Xeon)."]}}